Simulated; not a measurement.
{"formula": "Ni2PdPt3", "space_group": "P4/mmm", "property": "Bader charges", "method": {"name": "r²SCAN, with Bader's analysis of the density", "program": "our DFT code", "known_error": "In our tests on over 100 crystals, our DFT code's and VASP's mean charges of an element differed by 0.01 e in the median, and by about 0.3 e at most, in perchlorates, where our DFT code's match a calculation with all the electrons."}, "notes": ["Sites are numbered by element in the order of the structure's list, and are given only where an element's atoms differ by 0.05 e or more.", "A Bader charge is not an oxidation state: in a salt it's usually smaller, and in an alloy it also counts how the atoms share the space.", "Our own script averages the atoms' charges, and gives any maximum of the density on a bond between two like atoms of a non-metal or metalloid to those atoms.", "Electrons between the atoms, as in an electride, count as an atom's unless the density has a maximum there.", "The values leave out spin–orbit coupling.", "The remaining notes are on the crystal's structure and ground state.", "r²SCAN can give a metal moments that are too large, or that the real one lacks, and can choose the wrong order."], "structure": {"cell": {"a": 2.734, "c": 11.075}, "sites": [["Ni", "2g", 0, 0, 0.3395], ["Pd", "1a", 0, 0, 0], ["Pt", "1d", 0.5, 0.5, 0.5], ["Pt", "2h", 0.5, 0.5, 0.184]], "relaxed_in": "r²SCAN", "starting_structure": "a calculated one from the Alexandria database"}, "values": {"mean_charges_e": {"Ni": 0.47, "Pd": 0.09, "Pt": -0.35}, "charges_of_unlike_sites_e": {"Pt1": -0.45, "Pt2": -0.29}, "mean_basin_volumes_Å3": {"Ni": 9.7, "Pd": 14.2, "Pt": 16.4}}, "ground_state": {"method": "r²SCAN", "program": "our DFT code", "energy_above_hull_meV_per_atom": 4, "magnetic_order": "ferromagnetic"}, "run_times": {"this_property": ["Our DFT code, r²SCAN single point with Bader charges (6 atoms, 1,296 k-points, spin-polarised): 52 s on 4 vCPUs (AMD EPYC)."]}}